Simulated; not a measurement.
{"formula": "CsMoO2(PO4)", "space_group": "Fddd", "property": "elastic stiffness", "method": {"name": "r²SCAN, from the stresses under strains of about 1% with the atoms relaxed, at 0 K", "program": "dft", "known_error": "In our tests of r²SCAN on semiconductors and insulators without moments, the bulk modulus was typically 6% from the measured one (167 crystals), and the shear modulus 4%, mostly too high (57)."}, "notes": ["The constants are the independent ones, in Voigt's notation, with x along a and y in the plane of a and b.", "The first three moduli are a polycrystal's, as Hill's means of Reuss's and Voigt's bounds, and they give the sound speeds and the Debye temperature. The hydrostatic bulk modulus is a single crystal's, in the limit of zero pressure. The minimum conductivity is Cahill's estimate of what vibrations alone would carry in the same solid fully disordered, at high temperature, and isn't the crystal's.", "An elastically stable crystal can still have unstable vibrations.", "The remaining notes are on the crystal's structure and ground state.", "In a wide-gap oxide of Ti, V, Nb, Ta, Mo or W, the gap in r²SCAN is typically 0 to 15% below the measured edge of absorption, by our tests."], "structure": {"origin_choice": 2, "cell": {"a": 11.006, "b": 12.787, "c": 16.161}, "sites": [["Cs", "16e", 0.317, 0.125, 0.125], ["Mo", "16f", 0.125, 0.4077, 0.125], ["P", "16g", 0.125, 0.125, 0.4954], ["O", "32h", 0.0297, 0.073, 0.4373], ["O", "32h", 0.0656, 0.0393, 0.7032], ["O", "32h", 0.0619, 0.3232, 0.194]], "relaxed_in": "r²SCAN", "starting_structure": "a measured one from the Crystallography Open Database"}, "values": {"bulk_modulus_GPa": 50.3, "shear_modulus_GPa": 26.6, "young_modulus_GPa": 67.8, "poisson_ratio": 0.28, "elastically_stable": true, "elastic_constants_GPa": {"C11": 70.6, "C12": 32.2, "C13": 37.3, "C22": 84.4, "C23": 21.5, "C33": 124, "C44": 21.7, "C55": 25.5, "C66": 27.8}, "density_g_per_cm3": 4.16, "hydrostatic_bulk_modulus_GPa": 49.4, "bulk_modulus_bounds_GPa": [49.4, 51.2], "shear_modulus_bounds_GPa": [25.7, 27.5], "universal_anisotropy_index": 0.4, "bulk_over_shear_modulus": 1.89, "young_moduli_along_x_y_z_GPa": [51.2, 69.5, 104], "linear_compressibilities_along_x_y_z_per_TPa": [8.51, 7.53, 4.21], "longitudinal_sound_speed_km_per_s": 4.54, "transverse_sound_speed_km_per_s": 2.53, "mean_sound_speed_km_per_s": 2.82, "debye_temperature_K": 334, "minimum_lattice_thermal_conductivity_W_per_m_K": 0.85}, "ground_state": {"method": "r²SCAN", "program": "dft", "energy_above_hull_meV_per_atom": 0, "magnetic_order": "none"}, "run_times": {"this_property": ["r²SCAN relaxation in a fixed cell for the elastic constants, 7 runs (36 atoms, 45 k-points): from 21 s (5 steps) to 55 s (9 steps) on 16 vCPUs (AMD EPYC), summing to 4.8 min."]}}